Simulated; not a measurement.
{"formula": "BaGe2As2", "space_group": "P4_2mc", "property": "point defect", "of": {"defect": "P on As's site"}, "method": {"name": "HSE06 supercell at one k-point, with the atoms held where r²SCAN+rVV10 left them after a search in PBEsol, and corrected for its size", "program": "VASP 6.6.1, with our DFT code for the band gap and the permittivities, and pydefect 0.10.1 for the correction", "known_error": "This sort of defect wasn't checked systematically, but donors' levels deeper than 0.1 eV were 0.3 eV from measured ones on average, and anion vacancies' 0.5 eV."}, "notes": ["Charges from +2 to −2 were calculated, in a supercell of 60 atoms whose images lie 11.1 Å apart. There, at one mean-value k-point, away from Γ, VASP relaxed twelve defect structures with PBEsol, and then, with r²SCAN+rVV10, the best at each charge that the defect held. A relaxation stops, often at its first step in the second functional, once it is predicted to gain under 4 meV more in the first or 8 meV in the second, and that gain is counted. One that runs out of steps may have up to 50 meV left. The size correction (after Kumagai and Oba) uses a static permittivity of 17 to 21 by axis.", "VASP then ran HSE06 on one of the defect's structures and on the perfect cell, with the atoms held. Those are the states that were stable in r²SCAN or might become so, and the hybrid hasn't tested any other charge. The valence-band top is the perfect cell's highest level, moved by r²SCAN's step from its k-point to the true top, and the gap of 0.7 eV is HSE06's by our DFT code.", "An electron that might trap itself beside it wasn't sought. Only the nearest neighbours are listed, so longer bonds may be left out."], "caution": "The crystal's structure or ground state is in some doubt; see the notes after the results.", "structure": {"cell": {"a": 7.815, "c": 8.663}, "sites": [["Ba", "2a", 0, 0, 0], ["Ba", "2c", 0, 0.5, 0.023], ["Ge", "4e", 0.1633, 0.5, 0.6076], ["Ge", "4e", 0.3346, 0.5, 0.3673], ["As", "8f", 0.2307, 0.2457, 0.7555]], "relaxed_in": "r²SCAN+rVV10", "starting_structure": "a measured one from the Crystallography Open Database"}, "values": {"host_band_gap_eV": 0.7, "stable_charges": [0], "transition_levels": []}, "ground_state": {"method": "r²SCAN+rVV10", "program": "our DFT code", "energy_above_hull_meV_per_atom": 0, "magnetic_order": "none"}, "notes_on_the_results": {"notes": ["The defect is neutral at every Fermi level, with no level found in the gap. No positive state was found to be stable in the gap. No negative state was found to be stable in the gap.", "Counting from the valence-band top, the study from r²SCAN+rVV10's energies, in the same gap, has no level in the gap.", "At a charge of 0, it has 2 Ge at 2.33 Å, where As had 2 Ge at 2.42 Å.", "The remaining notes are on the crystal's structure and ground state.", "In r²SCAN+rVV10, a gap as narrow as this crystal's is often half the real one, or less."]}, "run_times": {"this_property": ["Our DFT code, r²SCAN single point, 2 runs (20 atoms): 18 s (3×3×3 k-mesh) and 43 s (5×5×5 k-mesh) on 4 vCPUs (AMD EPYC).", "Our DFT code, r²SCAN single point with band energies, 2 runs (20 atoms, 48 k-points): 18 s (bands at 16 k-points) and 30 s (bands at 46 k-points) on 16 vCPUs (AMD EPYC).", "Our DFT code, r²SCAN single point with band energies (20 atoms, 32 k-points, bands at 4 k-points): 26 s on 4 vCPUs (AMD EPYC).", "Our DFT code, HSE06 single point with band energies (20 atoms, 32 k-points, bands at 1 k-point): 2.2 min on 32 vCPUs (AMD EPYC).", "Our DFT code, r²SCAN DFPT Γ-point phonons, permittivity and Born charges with their ground state (20 atoms, 5×5×5 k-mesh, further k-points of its own for the field's response): 7.5 min on 16 vCPUs (AMD EPYC).", "pydefect, finite-size charge corrections, 11 runs: 2 to 3 s each on 4 vCPUs, summing to 27 s.", "Its runs, timed or not, include those on the perfect crystal, and the semilocal search for the defect's structures."]}}